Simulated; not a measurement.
{"subject": "A step of wet etching: the Ge–Si bond of GeH₂(SiH₃)–SiH₃, attacked in water by H₂O₂, as an oxidant, with 2 further water molecules", "context": "The cluster is a free molecule that stands for one site of SiGe, with no lattice to hold it. The etchant is met in peroxide baths. Clusters and etchants are crossed systematically, so this needn't be a workable etch, and one step's rate isn't a film's etch rate.", "cluster_smiles": "[SiH3][GeH2:1][SiH3:2]", "etchant_smiles": "[OH:3][OH:4]", "numbered_atoms": "1 is the centre, 2 leaves it, and 3 or an atom like it attacks, and parts from 4. Protons on N, O, S and halogens are free to move, so the names are of the starting forms.", "total_charge": 0, "method": {"search": "A learned potential (OrbMol-v2), with a correction for the solvent that we fitted to DFT, searched at random for the complexes, intermediates and saddles, with protons passing directly or by way of the other molecules. It kept only paths on which the named etchant breaks the named bond, though a water may bind the centre too, and which leave the cluster's other bonds whole. So an attack by another of the molecules, on another bond or on a capping group may be faster. Most of that search ran on a quicker network that we taught to copy the potential, which then refined the lowest. All structures are closed shells, so no path by way of radicals, or of the solid's own electrons and holes, was searched.", "structures_and_vibrations": "B3LYP-D4 in PySCF, in a C-PCM continuum of water with SMD's radii (but at least 2 Å for metals), then converged the lowest candidates, followed each saddle downhill to both its ends by relaxations in short steps, and gave the vibrations, by differences of its forces. Its basis is def2-SVP on H to F, and def2-TZVP on heavier atoms without the main groups' f functions, with diffuse functions on N, chalcogens and halogens. Every structure, vibration and energy here is from DFT or beyond. ", "energies": "Final energies are single points by PySCF, in the def2-TZVPD basis with density fitting, in SMD's continuum of water at 25 °C, with SMD18's radii for Br and I and at least 2 Å for each metal. Elements past Kr have def2's scalar-relativistic core potentials, and there is no other relativity, no spin–orbit coupling and no counterpoise correction. The second continuum is C-PCM, with 1.2 times the van der Waals radii (1.32 Å for H, and at least 2.4 Å for metals) and no surface tensions. The values in a vacuum are on the same structures. There most ions with two or more negative charges don't bind their last electrons, which only the basis holds in. CCSD(T) is a composite estimate of its basis limit in a vacuum, with ωB97M-V's solvation energy added: Hartree–Fock in quadruple zeta, MP2's correlation extrapolated from triple and quadruple zeta (both by PySCF), and Psi4's DLPNO-CCSD(T) less its local MP2 in triple zeta, with its normal cut-offs, but for a tight one on pairs and looser ones on triples. The bases are jun-cc-pV(n+d)Z for H, B to F and Al to Cl, cc-pwCVnZ for the d block, and aug-cc-pwCVnZ less its highest diffuse shell for the heavier p block, with core potentials from Cu on. The d block's outer cores and the heavier p block's d shells are correlated, and other cores are frozen. On 14 small reactions of ours, the local approximation was 0.014 eV (0.6% of their mean size) from canonical CCSD(T) on average, and at most 0.04 eV (3%), and bound every complex a little too weakly.", "charges_and_bond_orders": "Charges, Wiberg's bond orders (both in intrinsic atomic orbitals) and frontier levels are ωB97M-V's in SMD. Atoms are numbered by their lines in that point's own structure, and angles are in degrees.", "free_energies": "A free energy adds to each method's energy the zero-point and thermal terms of a rigid rotor and harmonic oscillator, with Grimme's free-rotor entropy for soft modes, at 1 mol/L. Each state is the lowest arrangement that was found for it, with no symmetry number or entropy of conformers, so values are for one bond. Changes of conformer and of hydrogen bonds, the moves of protons away from an intermediate's centre or within the reactants' and products' complexes, and a metal's uptake of water are all taken to be fast.", "barriers_and_rates": "The barrier is the largest rise in free energy along the path, from the separate reactants, their complex, or any intermediate that is reached before that rise's top. B3LYP-D4, with estimated thermal terms, judges which minima off the path are so reached. But where such a minimum seemed deep enough to raise the barrier, and its way in lay within about 30 kJ/mol of that top, ωB97M-V at 25 °C settles it for all methods. Every method's barrier is along the path that is lowest by ωB97M-V, which needn't be its own lowest. Rates are Eyring's, with no tunnelling or recrossing. The continuum is that of pure water at 25 °C at every temperature, which is a rough stand-in for a hot or concentrated bath, and its own entropy is counted in the energy. Bringing molecules together costs a gas's entropy here, so a barrier from the separate reactants probably grows too fast with temperature, by roughly 15 kJ/mol in 100 K, and these rates give no reliable activation energy."}, "known_errors": "These calculations missed their check against measurements, in every method. On 31 measured rates of molecules in water, ωB97M-V's barriers are 13 kJ/mol (17%) off on average, which is over a hundredfold in rate. It orders 49 of 53 clearly different pairs of molecules' rates rightly, but its differences are about as far off as the measured ones are large. Against 19 etch rates of Si, Ge and their compounds, each taken as one site's barrier, it's 27 kJ/mol (30%) off, and orders only 16 of 21 clear pairs rightly, so it doesn't predict selectivities. Its 22 activation energies are 30 kJ/mol (51%) too low on average. No molecule tested an oxidation, fluoride's attack on Si, or any bond of Si or Ge but Si–O, and nothing tested HfO₂, ZrO₂, a low-k film or any III–V compound but AlN. For bonds of Ge, ωB97M-V rightly makes SiGe slower than Si in TMAH, but with a barrier 40 kJ/mol (46%) too high. That of Ge in H₂O₂ is 57 (83%) too high, which wrongly makes it slower than Si there, though it really etches far faster. In our oxidations by peroxides, ωB97M-V is on average 14 kJ/mol (about 12% of the barrier) above CCSD(T) at 100 highest saddles whose O–O is over 1.7 Å, by up to 49, but on average level with it at 292 shorter ones. So a barrier with a long O–O is probably too high, and its choice between two mechanisms with unlike O–O lengths is unreliable. The products' complex is the lowest oxidised form that was found, which may lie further steps beyond the last saddle. In our own tests, three new searches in place of the one, with an earlier and less thorough way of following them up, moved 102 barriers by 4 kJ/mol (6%) on average, 13 of them by over 10, and by at most 26. Converging and vibrating the structures again in a triple-zeta basis on every atom moved 21 smaller cases' barriers by 1.2 kJ/mol (1.4%) on average, and by at most 4. The forces leave out the grid's response. Adding it, on a finer grid, moved 34 structures' free energies by 0.3 kJ/mol on average (0.4% of a typical barrier), and by at most 3.", "separate_reactants": {"about": "The zero of every level is the cluster alone at 1 mol/L, and the etchant together with its waters at 1 mol/L, each in the continuum. The etchant's waters are arranged as in a further search, for forms with fewer hydrogen bonds, whose softer vibrations lower the free energy. ", "cluster": {"centre": "Ge2", "centre's_charge": 0.05, "centre's_neighbours": [{"atoms": "Ge2–Si3", "group": "SiH₃, which leaves", "length_ang": 2.391, "bond_order": 1.0, "charge": 0.44}, {"atoms": "Ge2–Si1", "group": "SiH₃", "length_ang": 2.391, "bond_order": 1.0, "charge": 0.44, "angle_from_the_leaving_atom": 111}, {"atoms": "Ge2–H7", "group": "H", "length_ang": 1.545, "bond_order": 0.97, "charge": -0.07, "angle_from_the_leaving_atom": 109}, {"atoms": "Ge2–H8", "group": "H", "length_ang": 1.545, "bond_order": 0.97, "charge": -0.07, "angle_from_the_leaving_atom": 109}], "highest_filled_eV": -9.633, "lowest_empty_eV": 1.108}, "etchant_with_its_waters": {"molecules": "H₂O₂ + 2 H₂O", "highest_filled_eV": -10.592, "imaginary_modes_counted_as_real_per_cm": ["34i"]}}, "mechanism": "oxidation in several steps", "lowest_path_found": [{"point": "the reactants' complex", "molecules": "GeSi₂H₈ + H₂O₂ + 2 H₂O", "free_energy_at_25_C_kJ_per_mol": {"ωB97M-V": 33.7, "PBE0-D3(BJ)": 31.7, "r²SCAN-D4": 31.7, "LC-ωPBE-D3(BJ)": 35.3, "CCSD(T)": 37.3, "ωB97M-V in C-PCM": 41.6}, "energy_without_thermal_terms_by_ωB97M-V_kJ_per_mol": -22.3, "centre": "Ge2", "centre's_charge": 0.06, "centre's_neighbours": [{"atoms": "Ge2–Si3", "group": "SiH₃, which leaves", "length_ang": 2.391, "bond_order": 1.0, "charge": 0.44}, {"atoms": "Ge2–Si1", "group": "SiH₃", "length_ang": 2.391, "bond_order": 1.0, "charge": 0.44, "angle_from_the_leaving_atom": 112}, {"atoms": "Ge2–H11", "group": "H", "length_ang": 1.545, "bond_order": 0.96, "charge": -0.08, "angle_from_the_leaving_atom": 109}, {"atoms": "Ge2–H12", "group": "H", "length_ang": 1.546, "bond_order": 0.97, "charge": -0.07, "angle_from_the_leaving_atom": 109}]}, {"point": "saddle 1", "what": "Between the two ends of its descents, Si3–O5 forms, H20 moves from O7 to O6 and H21 moves from O5 to O7.", "unstable_mode_per_cm": "138i", "that_mode_mostly_changes": ["O7–H20", "O6–H20"], "free_energy_at_25_C_kJ_per_mol": {"ωB97M-V": 127.8, "PBE0-D3(BJ)": 121.7, "r²SCAN-D4": 108.2, "LC-ωPBE-D3(BJ)": 134.4, "CCSD(T)": 140.1, "ωB97M-V in C-PCM": 136.6}, "energy_without_thermal_terms_by_ωB97M-V_kJ_per_mol": 65.2, "note": "By ωB97M-V, with the thermal terms, it lies under a neighbouring minimum, and so is no barrier from that side.", "centre": "Ge2", "centre's_charge": 0.01, "centre's_neighbours": [{"atoms": "Ge2–Si3", "group": "SiH₃(O), which leaves", "length_ang": 2.417, "bond_order": 0.91, "charge": 0.56}, {"atoms": "Ge2–Si1", "group": "SiH₃", "length_ang": 2.394, "bond_order": 1.0, "charge": 0.42, "angle_from_the_leaving_atom": 109}, {"atoms": "Ge2–H11", "group": "H", "length_ang": 1.55, "bond_order": 0.96, "charge": -0.09, "angle_from_the_leaving_atom": 118}, {"atoms": "Ge2–H12", "group": "H", "length_ang": 1.552, "bond_order": 0.96, "charge": -0.09, "angle_from_the_leaving_atom": 109}], "other_changing_bonds": [{"atoms": "Si3–O5", "length_ang": 1.992, "bond_order": 0.31}, {"atoms": "O5–H21", "length_ang": 1.658, "bond_order": 0.14}, {"atoms": "O6–H20", "length_ang": 1.109, "bond_order": 0.53}, {"atoms": "O7–H20", "length_ang": 1.351, "bond_order": 0.3}]}, {"point": "intermediate 1", "what": "an intermediate with the bond whole", "molecules": "GeSi₂H₉O₂⁻ + H₃O⁺ + H₂O", "free_energy_at_25_C_kJ_per_mol": {"ωB97M-V": 129.3, "PBE0-D3(BJ)": 123.7, "r²SCAN-D4": 110.4, "LC-ωPBE-D3(BJ)": 136.3, "CCSD(T)": 141.4, "ωB97M-V in C-PCM": 138.5}, "energy_without_thermal_terms_by_ωB97M-V_kJ_per_mol": 64.6, "centre": "Ge2", "centre's_charge": 0.01, "centre's_neighbours": [{"atoms": "Ge2–Si3", "group": "SiH₃(O), which leaves", "length_ang": 2.417, "bond_order": 0.91, "charge": 0.56}, {"atoms": "Ge2–Si1", "group": "SiH₃", "length_ang": 2.394, "bond_order": 1.0, "charge": 0.42, "angle_from_the_leaving_atom": 109}, {"atoms": "Ge2–H11", "group": "H", "length_ang": 1.552, "bond_order": 0.96, "charge": -0.08, "angle_from_the_leaving_atom": 109}, {"atoms": "Ge2–H12", "group": "H", "length_ang": 1.55, "bond_order": 0.96, "charge": -0.09, "angle_from_the_leaving_atom": 119}]}, {"point": "saddle 2", "what": "Between the two ends of its descents, Ge2–O5 forms, Ge2–Si3 breaks, O4–O5 breaks and H18 moves from O6 to O4.", "unstable_mode_per_cm": "501i", "that_mode_mostly_changes": ["O4–O5", "O4–H18", "Ge2–O5"], "free_energy_at_25_C_kJ_per_mol": {"ωB97M-V": 147.1, "PBE0-D3(BJ)": 132.4, "r²SCAN-D4": 101.1, "LC-ωPBE-D3(BJ)": 167.6, "CCSD(T)": 150.9, "ωB97M-V in C-PCM": 154.8}, "energy_without_thermal_terms_by_ωB97M-V_kJ_per_mol": 86.9, "centre": "Ge2", "centre's_charge": 0.0, "centre's_neighbours": [{"atoms": "Ge2–Si3", "group": "SiH₃(O), which leaves", "length_ang": 2.504, "bond_order": 0.73, "charge": 0.66}, {"atoms": "Ge2–Si1", "group": "SiH₃", "length_ang": 2.397, "bond_order": 0.99, "charge": 0.41, "angle_from_the_leaving_atom": 105}, {"atoms": "Ge2–O5", "group": "O(O)(Si)", "length_ang": 2.658, "bond_order": 0.15, "charge": -0.56, "hydrogen_bonds_accepted": 1, "angle_from_the_leaving_atom": 41}, {"atoms": "Ge2–H11", "group": "H", "length_ang": 1.551, "bond_order": 0.95, "charge": -0.09, "angle_from_the_leaving_atom": 125}, {"atoms": "Ge2–H12", "group": "H", "length_ang": 1.554, "bond_order": 0.96, "charge": -0.09, "angle_from_the_leaving_atom": 105}], "other_changing_bonds": [{"atoms": "Si3–O5", "length_ang": 1.82, "bond_order": 0.45}, {"atoms": "O4–O5", "length_ang": 1.614, "bond_order": 0.81}, {"atoms": "O4–H18", "length_ang": 1.407, "bond_order": 0.26}, {"atoms": "O6–H18", "length_ang": 1.076, "bond_order": 0.57}]}, {"point": "the products' complex", "molecules": "GeSi₂H₈O + 3 H₂O", "free_energy_at_25_C_kJ_per_mol": {"ωB97M-V": -392.9, "PBE0-D3(BJ)": -373.4, "r²SCAN-D4": -384.0, "LC-ωPBE-D3(BJ)": -384.4, "CCSD(T)": -396.8, "ωB97M-V in C-PCM": -385.8}, "energy_without_thermal_terms_by_ωB97M-V_kJ_per_mol": -454.2, "centre": "Ge2", "centre's_charge": 0.63, "centre's_neighbours": [{"atoms": "Ge2–Si3", "group": "SiH₃(O), which leaves", "length_ang": 3.161, "bond_order": 0, "charge": 1.0}, {"atoms": "Ge2–Si1", "group": "SiH₃", "length_ang": 2.394, "bond_order": 0.98, "charge": 0.45}, {"atoms": "Ge2–O4", "group": "O(Si)", "length_ang": 1.858, "bond_order": 0.67, "charge": -0.95, "hydrogen_bonds_accepted": 2}, {"atoms": "Ge2–H11", "group": "H", "length_ang": 1.54, "bond_order": 0.94, "charge": -0.08}, {"atoms": "Ge2–H12", "group": "H", "length_ang": 1.541, "bond_order": 0.94, "charge": -0.09}]}], "barrier": {"at_25_C_kJ_per_mol": {"ωB97M-V": 147.1, "PBE0-D3(BJ)": 132.4, "r²SCAN-D4": 110.4, "LC-ωPBE-D3(BJ)": 167.6, "CCSD(T)": 150.9, "ωB97M-V in C-PCM": 154.8}, "range_over_the_methods_kJ_per_mol": 57.2, "that_range_as_percent_of_ωB97M-V's_barrier": 39, "by_ωB97M-V_it_runs": "from the separate reactants to saddle 2", "its_parts_by_ωB97M-V_kJ_per_mol": {"energy_in_a_vacuum": 95.2, "the_continuum": -8.4, "zero_point_energy": 3.2, "thermal_enthalpy": -5.8, "minus_T_times_entropy": 62.9}, "the_same_rise_by_the_structures'_B3LYP-D4_kJ_per_mol": 142.4}, "rates": [{"celsius": 25, "barrier_by_ωB97M-V_kJ_per_mol": 147.1, "log10_of_the_rate_per_second_with_1_mol_per_L_of_etchant": {"ωB97M-V": -13.0, "PBE0-D3(BJ)": -10.4, "r²SCAN-D4": -6.5, "LC-ωPBE-D3(BJ)": -16.6, "CCSD(T)": -13.7, "ωB97M-V in C-PCM": -14.3}, "log10_of_the_dilute_rate_constant_from_the_separate_reactants_by_ωB97M-V_L_per_mol_s": -13.0}, {"celsius": 80, "barrier_by_ωB97M-V_kJ_per_mol": 158.7, "log10_of_the_rate_per_second_with_1_mol_per_L_of_etchant": {"ωB97M-V": -10.6, "PBE0-D3(BJ)": -8.4, "r²SCAN-D4": -5.1, "LC-ωPBE-D3(BJ)": -13.6, "CCSD(T)": -11.2, "ωB97M-V in C-PCM": -11.7}}], "another_path": {"mechanism": "oxidation in one step", "points": ["the reactants' complex", {"point": "saddle 3", "what": "Between the two ends of its descents, Ge2–O5 forms, Si3–O5 forms, Ge2–Si3 breaks, O4–O5 breaks, H16 moves from O7 to O4, H19 moves from O5 to O6 and H21 moves from O6 to O7.", "unstable_mode_per_cm": "434i", "that_mode_mostly_changes": ["O4–O5", "Ge2–O5"], "free_energy_at_25_C_kJ_per_mol": {"ωB97M-V": 152.9, "PBE0-D3(BJ)": 135.5, "r²SCAN-D4": 104.6, "LC-ωPBE-D3(BJ)": 173.9, "CCSD(T)": 150.9, "ωB97M-V in C-PCM": 162.6}, "energy_without_thermal_terms_by_ωB97M-V_kJ_per_mol": 93.5, "centre": "Ge2", "centre's_charge": -0.07, "centre's_neighbours": [{"atoms": "Ge2–Si3", "group": "SiH₃(O), which leaves", "length_ang": 2.576, "bond_order": 0.62, "charge": 0.74}, {"atoms": "Ge2–Si1", "group": "SiH₃", "length_ang": 2.395, "bond_order": 1.0, "charge": 0.4, "angle_from_the_leaving_atom": 122}, {"atoms": "Ge2–O5", "group": "O(O)(Si)", "length_ang": 2.706, "bond_order": 0.13, "charge": -0.54, "hydrogen_bonds_accepted": 1, "angle_from_the_leaving_atom": 39}, {"atoms": "Ge2–H11", "group": "H", "length_ang": 1.56, "bond_order": 0.96, "charge": -0.1, "angle_from_the_leaving_atom": 115}, {"atoms": "Ge2–H12", "group": "H", "length_ang": 1.563, "bond_order": 0.95, "charge": -0.1, "angle_from_the_leaving_atom": 102}], "other_changing_bonds": [{"atoms": "Si3–O5", "length_ang": 1.778, "bond_order": 0.52}, {"atoms": "O4–O5", "length_ang": 1.596, "bond_order": 0.85}, {"atoms": "O4–H16", "length_ang": 1.782, "bond_order": 0.09}, {"atoms": "O5–H19", "length_ang": 1.533, "bond_order": 0.18}, {"atoms": "O6–H19", "length_ang": 1.033, "bond_order": 0.65}, {"atoms": "O6–H21", "length_ang": 1.058, "bond_order": 0.59}, {"atoms": "O7–H21", "length_ang": 1.452, "bond_order": 0.23}]}, "the products' complex"], "barrier_at_25_C_kJ_per_mol": {"ωB97M-V": 152.9, "PBE0-D3(BJ)": 135.5, "r²SCAN-D4": 104.6, "LC-ωPBE-D3(BJ)": 173.9, "CCSD(T)": 150.9, "ωB97M-V in C-PCM": 162.6}}, "net_reaction": {"about": "That bond's reaction with the neutral reagent, between separate molecules in the continuum with no explicit water, each at 1 mol/L but for water, which is pure. The path's own products may differ from these, as by taking up water. Against eight measured equilibria, ωB97M-V's net reactions are 28 kJ/mol (109%) too favourable for the four in which HF replaces a borate's OH, and 6 (47%) off on average for the rest.", "smiles": "OO + [SiH3][GeH2][SiH3] >> O + [SiH3][O][GeH2][SiH3]", "free_energy_at_25_C_kJ_per_mol": {"ωB97M-V": -418.4, "PBE0-D3(BJ)": -397.1, "r²SCAN-D4": -407.7, "LC-ωPBE-D3(BJ)": -411.7, "CCSD(T)": -424.4, "ωB97M-V in C-PCM": -416.4}, "energy_without_thermal_terms_by_ωB97M-V_kJ_per_mol": -433.1}, "other_saddles_or_held_points": {"about": "These are the structures' own B3LYP-D4 energies, with no thermal terms, above the reactants' complex. None is on the paths above.", "list": [{"between": ["the products' complex", "a side reaction's product"], "is_a_saddle": true, "energy_kJ_per_mol": 126.1, "changing_bonds_ang": ["Ge–Si 2.48", "Ge–O 2.87", "Si–H 1.69", "O–O 1.49", "O–H 1.15", "H–H 1.08"]}]}, "starts_in_the_search": 7812, "series": ["Ge–SiH₃, with H or SiH₃ on the centre, in which what changes is the number of SiH₃ groups on the centre", "Ge(SiH₃)–SiH₃, with H or OH on the centre, in which what changes is the number of OH groups on the centre", "Ge(SiH₃)–SiH₃, with H or F on the centre, in which what changes is the number of F groups on the centre", "MH₂ with two M′H₃ groups, one of which leaves, in which what changes is the elements M and M′", "GeH₂(SiH₃)–SiH₃ with each etchant"], "structures_ang": {"the separate cluster": ["Si -1.481 -1.152 -0.720", "Ge -0.502 0.791 0.270", "Si 1.864 0.550 0.514", "H -1.223 -2.344 0.131", "H -2.951 -0.991 -0.875", "H -0.888 -1.396 -2.061", "H -0.806 2.025 -0.609", "H -1.141 1.042 1.655", "H 2.465 1.764 1.126", "H 2.170 -0.618 1.382", "H 2.494 0.328 -0.813"], "the reactants' complex": ["Si 2.110 -0.700 1.464", "Ge -0.263 -0.821 1.732", "Si -1.266 1.345 1.866", "O 1.177 -1.250 -2.097", "O -0.173 -1.751 -2.127", "O -1.890 0.527 -1.927", "O 0.721 1.385 -1.781", "H 2.731 -0.337 2.766", "H 2.669 -2.005 1.026", "H 2.476 0.339 0.469", "H -0.902 -1.611 0.568", "H -0.584 -1.611 3.021", "H -2.746 1.256 1.762", "H -0.920 1.977 3.167", "H -0.762 2.217 0.774", "H 1.048 -0.268 -1.952", "H -0.301 -2.082 -1.216", "H -1.445 -0.330 -2.092", "H -2.363 0.729 -2.749", "H 0.944 1.689 -0.887", "H -0.262 1.303 -1.787"], "saddle 1": ["Si -2.360 2.298 -0.375", "Ge -0.721 1.257 -1.775", "Si -0.570 -1.087 -1.206", "O 2.020 -1.721 -0.124", "O 1.252 -0.562 -0.596", "O 1.387 -1.689 2.383", "O 0.970 0.623 1.744", "H -1.864 2.387 1.026", "H -3.618 1.503 -0.359", "H -2.705 3.677 -0.820", "H 0.563 2.121 -1.691", "H -1.229 1.393 -3.235", "H -1.970 -1.375 -1.790", "H -0.892 -1.494 0.194", "H 0.142 -2.140 -2.006", "H 1.780 -2.422 -0.764", "H 1.687 1.242 1.954", "H 1.665 -1.932 1.435", "H 2.157 -1.830 2.963", "H 1.209 -0.602 2.263", "H 1.097 0.352 0.779"], "intermediate 1": ["Si -0.711 2.994 -1.275", "Ge 1.244 1.835 -0.521", "Si 1.092 -0.473 -1.222", "O 0.999 -2.242 1.041", "O 1.044 -0.805 0.738", "O -1.409 -0.200 1.554", "O -1.542 -2.610 1.101", "H -0.605 4.471 -1.114", "H -0.960 2.716 -2.716", "H -1.907 2.542 -0.515", "H 2.457 2.501 -1.222", "H 1.405 2.142 0.989", "H 1.220 -0.080 -2.711", "H 2.219 -1.465 -1.234", "H -0.265 -1.086 -1.333", "H -0.524 -2.675 1.021", "H 1.602 -2.631 0.376", "H -0.431 -0.254 1.324", "H -1.456 0.047 2.492", "H -1.819 -3.161 1.856", "H -1.653 -1.564 1.369"], "saddle 2": ["Si -2.386 2.261 -0.432", "Ge -0.554 1.300 -1.644", "Si -0.632 -1.146 -1.112", "O 2.052 -1.742 -0.160", "O 1.048 -0.593 -0.685", "O 1.557 -1.708 2.259", "O 0.914 0.685 1.790", "H -2.028 2.406 1.005", "H -3.588 1.387 -0.514", "H -2.772 3.607 -0.940", "H 0.672 2.223 -1.422", "H -0.889 1.403 -3.158", "H -1.998 -1.142 -1.813", "H -1.098 -1.482 0.267", "H -0.094 -2.370 -1.805", "H 1.746 -2.510 -0.680", "H 1.601 1.354 1.937", "H 1.794 -1.848 1.219", "H 2.368 -1.837 2.783", "H 1.316 -0.699 2.274", "H 0.971 0.451 0.831"], "the products' complex": ["Si 2.132 1.191 0.914", "Ge 1.841 -0.289 -0.945", "Si -0.739 -1.663 -2.147", "O 0.038 -0.729 -1.018", "O -1.574 1.449 -0.243", "O -0.714 -1.553 1.669", "O -1.605 1.004 2.466", "H 1.319 2.413 0.714", "H 3.572 1.550 0.964", "H 1.739 0.514 2.172", "H 2.559 -1.645 -0.812", "H 2.136 0.340 -2.321", "H -2.180 -1.655 -1.806", "H -0.534 -1.103 -3.507", "H -0.216 -3.052 -2.114", "H -1.002 0.708 -0.540", "H -1.112 2.251 -0.532", "H -0.446 -1.308 0.763", "H -1.049 -0.709 2.044", "H -1.639 1.264 1.513", "H -2.526 1.022 2.765"], "saddle 3": ["Si 1.264 2.727 0.069", "Ge -0.381 1.706 -1.340", "Si -0.167 -0.743 -2.113", "O 0.764 -2.138 0.208", "O 0.264 -0.744 -0.388", "O -1.228 -0.176 1.607", "O -0.585 -2.374 2.571", "H 2.639 2.369 -0.383", "H 1.205 4.215 0.139", "H 1.117 2.217 1.463", "H -1.762 2.070 -0.712", "H -0.374 2.482 -2.697", "H 0.984 -0.468 -3.023", "H -0.206 -2.268 -2.102", "H -1.428 -0.546 -2.918", "H -0.004 -2.491 1.776", "H 0.440 -2.735 -0.499", "H -0.873 0.597 2.084", "H -0.660 -0.306 0.754", "H 0.012 -2.348 3.336", "H -1.020 -1.047 2.169"]}, "run_times": ["search by a learned potential (OrbMol-v2) plus a model of solvation, 4 runs (10 to 21 atoms): 19 to 1,036 s each on 16 vCPUs (AMD EPYC).", "convergence of saddles, with the descents to their ends, by B3LYP-D4 in C-PCM water, in PySCF, 9 runs (21 atoms): 234 to 1,063 s each on 8 vCPUs (AMD EPYC, Intel Xeon).", "relaxation of the lowest candidates by B3LYP-D4 in C-PCM water, in PySCF, 3 runs (21 atoms): 282 to 372 s each on 8 vCPUs (AMD EPYC, Intel Xeon).", "vibrations by B3LYP-D4 in C-PCM water, in PySCF, 6 runs (21 atoms): 268 to 535 s each on 16 vCPUs (AMD EPYC, Intel Xeon).", "def2-TZVPD single points in PySCF, in four functionals in SMD water, and in ωB97M-V also in C-PCM and a vacuum, 12 runs (3 to 21 atoms): 18 to 489 s each on 4 vCPUs (AMD EPYC, Intel Xeon).", "relaxation of the lowest candidates by B3LYP-D4 in C-PCM water, in PySCF, 5 runs (3 to 12 atoms): 17 to 159 s each on 4 vCPUs (AMD EPYC).", "vibrations by B3LYP-D4 in C-PCM water, in PySCF, 5 runs (3 to 12 atoms): 7 to 196 s each on 4 vCPUs (AMD EPYC).", "search by a learned potential (OrbMol-v2) plus a model of solvation, 2 runs (3 to 4 atoms): 10 to 60 s each on 4 vCPUs (AMD EPYC)."]}